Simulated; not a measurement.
{"property": "charge levels of a point defect", "host": "zinc-blende ZnTe", "formula": "ZnTe", "space_group": "F-43m", "defect": "N on a site of Te", "symbol": "N_Te", "method": "The defects' values and the gaps are calculated by DFT, and not measured. The main ones are the hybrid HSE06's, with r²SCAN's beside them where those were obtained. The program is the DFT code (and for some runs version 0.2.0), a plane-wave PAW code, at 420 eV, with one mean-value k-point in each supercell. In every functional the cell is held at r²SCAN's lattice, and the host's sites and the distances between them are r²SCAN's. At each charge r²SCAN relaxed many starts in the small cell (sites, bonds made or broken, spins and random moves), and the best of those in the main cell. HSE06 then relaxed the best few at the charges that might be stable, with further starts where a carrier might settle on one atom. Charged cells have Kumagai and Oba's correction (Phys. Rev. B 89, 195205), by our own code, with the static permittivity. Band edges are the perfect crystal's in the same functional, a hybrid's from a coarse mesh plus r²SCAN's change to a fine one, and they aren't shifted to the measured gap. As a check of the size, r²SCAN's lowest structures were relaxed again in the large cell. There is no spin–orbit coupling, dispersion term or vibrational energy. Each run's spin is collinear and fixed. Open shells with no net spin were tried only on dangling bonds in a covalent crystal, or where some moments had turned over by themselves. Holes on separate anions were mostly tried only with parallel spins, so their net spin is undecided.", "known_error": "Against 60 measured levels of pairs, most of them in Si and none a deep one in an oxide, this method's HSE06 missed by 0.09 eV on average and by at most 0.42, so close levels or spins may be in the wrong order, and 14 of the 60 came out metastable or at or beyond a band's edge. Against 18 measured binding energies HSE06 missed by 0.21 eV on average and by at most 0.74, nearly always binding too strongly. Other functionals' values weren't checked against measurements. Levels in wide-gap oxides and nitrides are probably less sure, since they move with the share of exact exchange. The large cell moved about 95% of r²SCAN's levels and bindings by 0.09 eV or less, though it tends to move a layered host's further. Searching 61 defects again, with three times the random moves, found a lower state in HSE06 for 5 of them, by 0.2 to 0.5 eV, and at 7 of 183 stable charges.", "definitions": "Each charge has the lowest sites, shape and spin that were found for it, so a level may join states on unlike sites. Levels are thermodynamic. Stable charges, structures and unlabelled values are HSE06's. A level at or just beyond an edge is of a localised state, and may lie inside the real gap, above all where HSE06's is too narrow. Another functional's values are for the same charges, from its own valence band, and may lie outside its own gap. They're left out where no such state was obtained in it, or its lowest isn't counted. A state isn't counted if a carrier has over 30% of its weight spread on the far half of the atoms, so shallow, hydrogen-like levels are missing, and such a donor or acceptor shows as charged across the gap. Nor is one in which the host breaks down at an extreme charge, by joining its anions with more holes than the parts bring or by further atoms leaving their sites, though most that have a milder charge's shape do count, as do most pairs with v_O at +2. Such states weren't searched in full. A state's energy is its cell's less the perfect cell's, with its electrons exchanged at the valence band's top and no reservoir for its atoms. Its nearest atoms are in Å from its middle. An atom's moment is the spin in its share of the cell, which can be a neighbour's dangling bond's. A small v is a vacancy.", "notes_with_values_in_HSE06_unless_they_name_another_method": [], "band_gap_eV": {"HSE06": 2.24, "r2SCAN": 1.79}, "stable_charges_in_HSE06": [-1], "charge_transition_levels": [], "states": [{"method": "HSE06", "charge": 0, "stable_for_fermi_levels_eV": null, "net_spin_μB": 1, "structure": "One N lies 0.61 Å from a 4-fold site of Te, with 3 Zn at 1.97 Å. Its largest moments, in μB, are 0.87 on N.", "energy_eV": {"HSE06": 6604.157}, "of_which_Kumagai_Oba_correction_eV": 0}, {"method": "HSE06", "charge": -1, "stable_for_fermi_levels_eV": [0.0, 2.24], "net_spin_μB": 0, "structure": "One N lies on a 4-fold site of Te, with 4 Zn at 1.98 Å.", "energy_eV": {"HSE06": 6603.719}, "of_which_Kumagai_Oba_correction_eV": 0.154, "nearest_atoms": ["N 0.00 0.00 0.00", "Zn -1.14 -1.14 -1.14", "Zn 1.14 1.15 -1.14", "Zn -1.14 1.14 1.14", "Zn 1.14 -1.14 1.15"]}], "search": {"charges_tried": [-3, -2, -1, 0, 1], "r2SCAN_relaxations_in_the_small_cell": 277, "r2SCAN_relaxations_in_the_main_cell": 17, "HSE06_relaxations": 8}, "host_crystal": {"lattice": "relaxed in r²SCAN", "primitive_cell_Å": ["3.0569 -3.0569 0.0000", "-3.0569 0.0000 -3.0569", "3.0569 3.0569 0.0000"], "atoms_Å": ["Zn 0.0000 0.0000 0.0000", "Te 1.5284 -1.5284 -1.5284"], "static_permittivity_in_r2SCAN_xx_yy_zz": [10.5, 10.5, 10.5], "supercells": {"small": {"atoms": 64, "nearest_image_Å": 12.2}, "main": {"atoms": 216, "nearest_image_Å": 18.3, "matrix": [[-3, -6, -3], [-3, 0, 3], [-3, 0, -3]], "k_point": [0.23, -0.23, -0.25]}, "large": {"atoms": 384, "nearest_image_Å": 24.5}}}, "run_times": ["search of many r²SCAN relaxations, four at a time, in the small cell, 5 runs (64 atoms): 1,692 to 3,134 s each on 16 vCPUs (AMD EPYC).", "r²SCAN relaxation, in the main cell, 11 runs: 6 to 14 s each on one H100.", "r²SCAN relaxation, in the main cell, 7 runs: 246 to 351 s each on 16 vCPUs (AMD EPYC).", "HSE06 band edges, in the primitive cell (2 atoms): 12 s on 32 vCPUs (AMD EPYC).", "r²SCAN band edges, in the primitive cell, 2 runs (2 atoms): 6 to 27 s each on 32 vCPUs (AMD EPYC).", "HSE06 relaxation, in the main cell, 9 runs: 19 to 7,583 s each on one H100.", "r²SCAN relaxation, in the large cell, 4 runs: 12 to 36 s each on one H100."]}